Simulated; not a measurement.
{"formula": "CaY2In9", "space_group": "P4/mmm", "property": "optical response and colour of a metal", "method": {"name": "r²SCAN", "program": "dft", "known_error": "In our tests on 21 metals, its reflectance near 633 nm missed the measured one by 4 percentage points in the median, but by 19 to 28 in copper, TiN and AuAl₂, and in an earlier test by 38 in VN."}, "notes": ["The spectrum is that of independent particles, without local fields or spin–orbit coupling. The free electrons' damping isn't calculated, but taken as 0.1 eV. The transitions between bands are smeared by 0.1 eV, and their lifetimes, which would smooth peaks and dips, are left out.", "A reflectance is a flat surface's at normal incidence, and the colour is that of its mirror reflection in daylight. They and ε are means over polarisations. The film is free-standing and has that mean ε, and the sunlight is AM1.5G. The sphere is far smaller than the wavelength, and a value for a range is a mean over photon energy.", "The lowest plasmon is taken as the first energy at which ε₁ rises through zero with an ε₂ under 2, or under 5 if that zero is sharp. The strongest peak of energy loss can lie far higher. Over 8 eV ε₁ often grazes zero, so the plasmon can be many eV wide, and another zero could have counted. Its energy hasn't been tested against measurement."], "structure": {"cell": {"a": 4.63, "c": 13.91}, "sites": [["Ca", "1a", 0, 0, 0], ["Y", "2g", 0, 0, 0.3362], ["In", "1c", 0.5, 0.5, 0], ["In", "2e", 0, 0.5, 0.5], ["In", "2h", 0.5, 0.5, 0.3337], ["In", "4i", 0, 0.5, 0.168]], "relaxed_in": "r²SCAN", "starting_structure": "a calculated one from the Alexandria database"}, "values": {"unscreened_plasma_energy_of_free_electrons_eV": 6.09, "polarisation_of_plasmon_and_onset": "none, as they are those of the mean ε", "lowest_plasmon_eV": 11.95, "interband_onset_eV": null, "reflectance_percent": {"450 nm": 72, "550 nm": 76, "633 nm": 76, "650 nm": 76}, "permittivity_at_633_nm": {"ε1": -23, "ε2": 25}, "interband_ε2": {"0.5 eV": 38, "0.75 eV": 42, "1 eV": 51, "1.25 eV": 45, "1.5 eV": 41, "2 eV": 23, "3 eV": 8.7, "5 eV": 6.4}, "plasmonic_quality_−ε1/ε2_at_633_nm": 0.91, "colour_CIELAB": {"L*": 90, "a*": -1, "b*": 3, "C*": 3}, "sunlight_absorbed_by_an_opaque_piece_percent": 25, "daylight_through_a_10_nm_film_percent": 18, "width_of_hyperbolic_range_eV": 0.0, "absorption_of_a_small_sphere_in_water_um2_per_um3": {"400 to 700 nm": 13, "700 to 1350 nm": 2.9}, "mean_interband_ε2_from_800_to_2500_nm": 44}, "ground_state": {"method": "r²SCAN", "program": "dft", "energy_above_hull_meV_per_atom": 12, "magnetic_order": "none"}, "notes_on_the_results": {"notes": ["With the transitions between bands, the lowest plasmon lies at 11.95 eV, where the mean ε₁ rises through zero and ε₂, with the free electrons' part, is 0.13.", "Up to 8 eV, the mean ε₂ of the transitions between bands has a local peak of 51 at 1.0 eV. It is already over 1 at 0.3 eV, the lowest energy that is looked at, so no onset is given. A clear window, in which it stays under 1 just above the plasmon, is looked for only where the plasmon lies under 5 eV.", "The absorption of a small sphere of it in water has no strong, clear peak between 0.5 and 5 eV, but rises to 82 μm² per μm³ by 5 eV. The sphere's plasmon needs ε₁ near −3.5 and a small ε₂."]}, "run_times": {"this_property": ["r²SCAN single point with independent-particle optics (12 atoms, 196 k-points, 98-point k-mesh for the optics, 176 bands, k·p interpolation between the k-points): 2.5 min on 4 vCPUs (AMD EPYC)."]}}